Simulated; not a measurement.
{"material": "CuTe on β-Ga₂O₃(100)", "family": "contacts to zinc oxide and gallium oxide", "design": {"semiconductor": "beta-Ga2O3", "face": "(100)", "contact": "CuTe"}, "name": "CuTe on β-Ga₂O₃(100)", "semiconductor": "beta-Ga2O3", "semiconductor_face": "(100)", "contact": "CuTe", "contact_structure": "relaxed from COD 1526237", "contact_space_group": "Pmmn", "spin": "none, so any magnetic order is left out", "terminating_element": null, "segregated_element": null, "method": "Periodic cells of alternating semiconductor and contact, each with two interfaces and its own orientation of the contact, which takes the strain. The learned potential PET-MAD chose each cell's endings and arrangement. The DFT code then relaxed all but the semiconductor's middle in r²SCAN (PAW, 480 eV). A barrier joins r²SCAN's Fermi level to the bulk's HSE06 band edges through the electrostatic potential in that middle. It and the interface energy are means of the cell's two interfaces. The interface energy is against the bulk semiconductor and the strained contact, whose strain energy is the learned potential's, at the chemical potentials given, which are in the middle of any range that is left free, and against the pure element for any added atoms. That with no reservoir has each cell at the potentials that favour it least, of those that the two crystals allow. A relaxation has settled once its forces are under 0.12 eV/Å and the next step promises under 0.03 eV, or once they are under 0.35 eV/Å and two steps have gained under 0.03 eV.", "check_against_measurements": {"summary": "This method failed its comparison with measurements on such contacts. Against published electron barriers of 28 contacts on ZnO and β-Ga₂O₃, it was 0.57 eV off (root mean square), and 0.28 eV too low on average. The difference between two contacts was 0.75 eV off, which is worse than the 0.25 eV of predicting none, as it makes barriers vary with the metal far more than measured ones do. Compounds and interface energies are unchecked. That comparison came before the search was made to favour stoichiometric faces, and a rerun of most of its cases was still worse than predicting none. The calculated gaps of ZnO and β-Ga₂O₃ are only 2.50 and 4.19 eV, against a measured 3.35 (as quoted in Allen's thesis, University of Canterbury, 2008) and 4.88 (as quoted by Mock et al., Physical Review B 96, 245205, 2017), so hole barriers are probably too low. So these values are this method's, and aren't known to be a real contact's.", "properties": {}}, "notes": ["with one cell, the barrier is that of the arrangement found, and another search could give a different one", "every interface is clean and at 0 K; the search lets the outer 3 to 4 Å of each crystal mix, which for a reactive metal can take up most or all of the contact, as that may be only 11 Å thick", "the search is short and can miss the lowest arrangement, and the barriers have no image lowering or band bending", "the k-mesh is shifted to leave out the zone's centre, so states at a band's very edge aren't sampled; a negative barrier means that the Fermi level lies in the band, and its size is rough", "in choosing the cells, any more or less O than a stoichiometric face has was priced at whichever end of the semiconductor's range of chemical potentials favours it least"], "caution": "Some of these results are doubtful; see the notes after them.", "electron_barrier_eV": 1.41, "hole_barrier_eV": 2.78, "hse06_band_gap_eV": 4.19, "interface_energy_J_per_m2": 1.33, "interface_energy_with_no_reservoir_J_per_m2": 1.37, "values_are": "means over the cells", "cells_without_a_result": 0, "barrier_standard_error_eV": 0.27, "barrier_standard_error_is": "from the 0.27 eV by which such a contact's cells usually scatter", "chemical_potentials_against_the_elements_eV": {"Ga": -2.61, "O": -1.74, "Cu": -0.08, "Te": -0.08}, "cells": [{"contact_face": "(001)", "contact_strains_percent": [-3.5, -6.2], "area_angstrom2": 70.6, "formula": "Cu19Ga64O96Te24", "electron_barrier_eV": 1.41, "hole_barrier_eV": 2.78, "interface_energy_J_per_m2": 1.33, "rough_electron_barriers_at_the_semiconductors_upper_and_lower_faces_from_the_field_in_its_middle_eV": [1.33, 1.49], "k_mesh": [4, 2, 1], "largest_force_eV_per_angstrom": 0.084, "relaxation_settled": true, "thickest_mixed_layer_angstrom": 0.0, "contact_atoms": 43, "contact_atoms_over_3.6_angstrom_from_the_semiconductors": 38, "structure_from_the_learned_potential": {"lattice_angstrom": [[6.077, 0.0, 0.0], [0.0, 11.616, 0.0], [2.725, 4.383, 40.448]], "species": ["Cu", "Cu", "Te", "Cu", "Cu", "Te", "Te", "Te", "Te", "Te", "O", "O", "O", "O", "O", "O", "O", "O", "Ga", "Ga", "Ga", "Ga", "Ga", "Ga", "Ga", "Ga", "O", "O", "O", "O", "O", "O", "O", "O", "Ga", "Ga", "Ga", "Ga", "Ga", "Ga", "Ga", "Ga", "O", "O", "O", "O", "O", "O", "O", "O", "O", "O", "O", "O", "O", "O", "O", "O", "Ga", "Ga", "Ga", "Ga", "Ga", "Ga", "Ga", "Ga", "O", "O", "O", "O", "O", "O", "O", "O", "Ga", "Ga", "Ga", "Ga", "Ga", "Ga", "Ga", "Ga", "O", "O", "O", "O", "O", "O", "O", "O", "O", "O", "O", "O", "O", "O", "O", "O", "Ga", "Ga", "Ga", "Ga", "Ga", "Ga", "Ga", "Ga", "O", "O", "O", "O", "O", "O", "O", "O", "Ga", "Ga", "Ga", "Ga", "Ga", "Ga", "Ga", "Ga", "O", "O", "O", "O", "O", "O", "O", "O", "O", "O", "O", "O", "O", "O", "O", "O", "Ga", "Ga", "Ga", "Ga", "Ga", "Ga", "Ga", "Ga", "O", "O", "O", "O", "O", "O", "O", "O", "Ga", "Ga", "Ga", "Ga", "Ga", "Ga", "Ga", "Ga", "O", "O", "O", "O", "O", "O", "O", "O", "Te", "Te", "Te", "Te", "Te", "Cu", "Cu", "Te", "Cu", "Te", "Te", "Te", "Te", "Te", "Te", "Cu", "Cu", "Cu", "Cu", "Cu", "Cu", "Cu", "Cu", "Cu", "Cu", "Cu", "Cu", "Te", "Te", "Te", "Te", "Te", "Te"], "cartesian_positions_angstrom": [[2.667, 9.84, -16.435], [0.541, 8.703, -15.475], [4.785, 10.402, -15.009], [4.904, 4.248, -15.295], [1.435, 4.332, -15.232], [6.149, 6.382, -14.451], [2.685, 8.841, -14.009], [0.193, 2.122, -14.735], [3.178, 5.856, -13.984], [3.132, 2.632, -14.16], [4.566, 1.68, -10.988], [4.56, 7.493, -10.993], [1.518, 4.203, -10.98], [1.518, 1.681, -10.987], [4.568, 4.204, -10.976], [1.515, 7.494, -10.993], [4.556, 10.014, -10.958], [1.506, 10.013, -10.946], [3.042, 2.937, -10.739], [0.003, 2.937, -10.716], [3.036, 8.759, -10.702], [6.068, 8.753, -10.691], [4.562, 5.85, -10.084], [1.521, 5.848, -10.086], [4.558, 0.049, -10.075], [1.516, 0.052, -10.071], [3.04, 5.868, -9.034], [6.08, 5.869, -9.03], [6.074, 0.058, -9.019], [3.038, 0.054, -9.024], [3.041, 2.916, -8.836], [6.08, 2.916, -8.824], [3.037, 8.72, -8.813], [6.074, 8.719, -8.807], [1.526, 2.946, -7.803], [4.557, 2.946, -7.804], [1.519, 8.756, -7.785], [4.554, 8.756, -7.784], [3.039, 5.762, -7.065], [6.078, 5.759, -7.066], [6.075, 11.574, -7.06], [3.038, 11.574, -7.061], [1.523, 4.563, -6.962], [4.558, 4.563, -6.964], [1.519, 10.374, -6.952], [4.556, 10.373, -6.95], [1.522, 1.346, -6.87], [4.556, 1.346, -6.869], [1.52, 7.149, -6.867], [4.557, 7.149, -6.867], [0.001, 5.967, -5.048], [0.0, 0.16, -5.046], [3.039, 5.967, -5.046], [3.038, 0.16, -5.046], [0.0, 8.578, -4.931], [0.0, 2.77, -4.931], [3.038, 8.578, -4.931], [3.038, 2.77, -4.931], [1.519, 7.369, -4.864], [1.519, 1.561, -4.864], [4.557, 7.369, -4.864], [4.557, 1.561, -4.864], [0.0, 4.38, -4.054], [0.0, 10.188, -4.054], [3.038, 4.38, -4.054], [3.038, 10.188, -4.054], [1.519, 4.423, -3.02], [1.519, 10.231, -3.02], [4.557, 4.423, -3.02], [4.557, 10.231, -3.02], [1.519, 7.234, -2.931], [1.519, 1.426, -2.931], [4.557, 7.234, -2.931], [4.557, 1.426, -2.931], [3.038, 7.276, -1.897], [3.038, 1.469, -1.897], [0.0, 7.276, -1.897], [0.0, 1.469, -1.897], [1.519, 4.288, -1.087], [1.519, 10.096, -1.087], [4.557, 4.288, -1.087], [4.557, 10.096, -1.087], [3.038, 3.079, -1.02], [3.038, 8.886, -1.02], [0.0, 3.079, -1.02], [0.0, 8.886, -1.02], [3.038, 5.69, -0.913], [3.038, 11.498, -0.913], [0.0, 5.69, -0.913], [0.0, 11.498, -0.913], [1.519, 4.504, 0.913], [1.519, 10.312, 0.913], [4.557, 4.504, 0.913], [4.557, 10.312, 0.913], [1.519, 7.116, 1.02], [1.519, 1.308, 1.02], [4.557, 7.116, 1.02], [4.557, 1.308, 1.02], [3.038, 5.907, 1.087], [3.038, 0.099, 1.087], [0.0, 5.907, 1.087], [0.0, 0.099, 1.087], [1.519, 2.918, 1.897], [1.519, 8.726, 1.897], [4.557, 2.918, 1.897], [4.557, 8.726, 1.897], [3.038, 2.961, 2.931], [3.038, 8.769, 2.931], [0.0, 2.961, 2.931], [0.0, 8.769, 2.931], [3.038, 5.772, 3.02], [3.038, 11.58, 3.02], [0.0, 5.772, 3.02], [0.0, 11.58, 3.02], [4.557, 5.814, 4.054], [4.557, 0.006, 4.054], [1.519, 5.814, 4.054], [1.519, 0.006, 4.054], [3.038, 2.826, 4.864], [3.038, 8.634, 4.864], [0.0, 2.826, 4.864], [0.0, 8.634, 4.864], [4.557, 1.616, 4.931], [4.557, 7.424, 4.931], [1.519, 1.616, 4.931], [1.519, 7.424, 4.931], [4.556, 4.228, 5.051], [4.556, 10.034, 5.049], [1.52, 4.229, 5.052], [1.52, 10.034, 5.05], [3.038, 3.042, 6.872], [6.074, 3.041, 6.87], [3.039, 8.844, 6.876], [6.079, 8.841, 6.875], [-0.001, 11.43, 6.951], [3.036, 11.428, 6.956], [6.078, 5.626, 6.968], [3.036, 5.623, 6.969], [1.516, 10.231, 7.062], [4.557, 10.231, 7.062], [4.557, 4.43, 7.065], [1.517, 4.427, 7.065], [-0.003, 1.434, 7.777], [3.037, 1.435, 7.783], [3.046, 7.243, 7.804], [6.081, 7.243, 7.808], [4.558, 1.469, 8.808], [1.514, 1.469, 8.802], [1.527, 7.271, 8.833], [4.561, 7.27, 8.838], [1.518, 10.128, 9.029], [4.555, 4.321, 9.035], [1.516, 4.317, 9.034], [4.558, 10.131, 9.031], [3.034, 4.341, 10.085], [6.078, 10.142, 10.086], [3.037, 10.139, 10.079], [6.074, 4.341, 10.089], [4.554, 1.44, 10.691], [1.509, 1.438, 10.686], [1.522, 7.246, 10.727], [4.565, 7.246, 10.734], [6.081, 5.985, 10.979], [3.042, 5.98, 10.992], [-0.002, 0.181, 10.966], [3.026, 2.688, 10.971], [3.032, 0.18, 10.958], [0.003, 8.507, 10.996], [3.046, 8.501, 10.987], [6.067, 2.695, 10.988], [1.218, 4.918, 14.841], [5.03, 7.403, 14.476], [4.31, 10.748, 13.997], [1.673, 9.812, 14.038], [3.773, 3.871, 14.09], [1.597, 7.388, 14.597], [3.41, 5.939, 15.686], [4.366, 1.496, 15.433], [5.784, 9.52, 15.74], [2.816, 10.626, 18.282], [3.223, 6.726, 18.242], [2.715, 2.922, 18.293], [5.853, 10.549, 18.199], [6.253, 6.685, 18.438], [5.759, 2.962, 18.389], [2.997, 0.966, 19.923], [2.879, 8.66, 19.956], [2.811, 4.862, 19.951], [5.981, 0.943, 19.932], [6.018, 8.698, 20.022], [5.948, 4.798, 20.184], [1.474, 10.643, 20.619], [1.379, 6.769, 20.782], [1.498, 2.864, 20.694], [4.401, 10.581, 20.58], [4.397, 6.733, 20.684], [4.384, 2.914, 20.723], [1.021, 0.925, 22.308], [1.392, 8.751, 22.387], [1.812, 4.82, 22.374], [4.062, 0.91, 22.378], [4.439, 8.688, 22.329], [4.836, 4.789, 22.563]]}, "structure_relaxed_in_r2scan": {"lattice_angstrom": [[6.077, 0.0, 0.0], [0.0, 11.616, 0.0], [2.961, 4.477, 40.853]], "species": ["Cu", "Cu", "Te", "Cu", "Cu", "Te", "Te", "Te", "Te", "Te", "O", "O", "O", "O", "O", "O", "O", "O", "Ga", "Ga", "Ga", "Ga", "Ga", "Ga", "Ga", "Ga", "O", "O", "O", "O", "O", "O", "O", "O", "Ga", "Ga", "Ga", "Ga", "Ga", "Ga", "Ga", "Ga", "O", "O", "O", "O", "O", "O", "O", "O", "O", "O", "O", "O", "O", "O", "O", "O", "Ga", "Ga", "Ga", "Ga", "Ga", "Ga", "Ga", "Ga", "O", "O", "O", "O", "O", "O", "O", "O", "Ga", "Ga", "Ga", "Ga", "Ga", "Ga", "Ga", "Ga", "O", "O", "O", "O", "O", "O", "O", "O", "O", "O", "O", "O", "O", "O", "O", "O", "Ga", "Ga", "Ga", "Ga", "Ga", "Ga", "Ga", "Ga", "O", "O", "O", "O", "O", "O", "O", "O", "Ga", "Ga", "Ga", "Ga", "Ga", "Ga", "Ga", "Ga", "O", "O", "O", "O", "O", "O", "O", "O", "O", "O", "O", "O", "O", "O", "O", "O", "Ga", "Ga", "Ga", "Ga", "Ga", "Ga", "Ga", "Ga", "O", "O", "O", "O", "O", "O", "O", "O", "Ga", "Ga", "Ga", "Ga", "Ga", "Ga", "Ga", "Ga", "O", "O", "O", "O", "O", "O", "O", "O", "Te", "Te", "Te", "Te", "Te", "Cu", "Cu", "Te", "Cu", "Te", "Te", "Te", "Te", "Te", "Te", "Cu", "Cu", "Cu", "Cu", "Cu", "Cu", "Cu", "Cu", "Cu", "Cu", "Cu", "Cu", "Te", "Te", "Te", "Te", "Te", "Te"], "cartesian_positions_angstrom": [[2.671, 9.838, -16.382], [0.497, 8.531, -15.655], [4.827, 10.205, -14.943], [5.11, 3.737, -15.53], [1.421, 4.19, -14.77], [5.83, 6.146, -14.794], [2.481, 8.914, -14.04], [0.416, 1.845, -14.595], [3.028, 6.03, -14.011], [3.282, 2.503, -14.078], [4.577, 1.674, -10.952], [4.554, 7.504, -10.968], [1.518, 4.2, -10.97], [1.522, 1.681, -10.957], [4.576, 4.205, -10.962], [1.507, 7.498, -10.967], [4.55, 10.008, -10.93], [1.504, 10.016, -10.919], [3.051, 2.937, -10.77], [0.008, 2.935, -10.719], [3.031, 8.755, -10.689], [6.067, 8.754, -10.681], [4.56, 5.85, -10.088], [1.519, 5.844, -10.088], [4.559, 0.044, -10.063], [1.517, 0.054, -10.059], [3.039, 5.871, -9.027], [6.078, 5.87, -9.023], [6.075, 0.053, -9.0], [3.039, 0.052, -9.006], [3.044, 2.92, -8.848], [6.084, 2.919, -8.821], [3.033, 8.723, -8.799], [6.07, 8.724, -8.794], [1.533, 2.949, -7.815], [4.557, 2.947, -7.818], [1.514, 8.76, -7.779], [4.551, 8.761, -7.777], [3.041, 5.763, -7.065], [6.078, 5.758, -7.065], [6.076, 11.578, -7.052], [3.037, 11.578, -7.054], [1.524, 4.565, -6.962], [4.558, 4.563, -6.964], [1.518, 10.376, -6.938], [4.555, 10.377, -6.936], [1.524, 1.35, -6.866], [4.556, 1.349, -6.866], [1.518, 7.148, -6.862], [4.556, 7.149, -6.862], [0.001, 5.97, -5.039], [-0.0, 0.166, -5.034], [3.038, 5.971, -5.036], [3.038, 0.165, -5.034], [0.0, 8.578, -4.931], [0.0, 2.77, -4.931], [3.038, 8.578, -4.931], [3.038, 2.77, -4.931], [1.519, 7.369, -4.864], [1.519, 1.561, -4.864], [4.557, 7.369, -4.864], [4.557, 1.561, -4.864], [0.0, 4.38, -4.054], [0.0, 10.188, -4.054], [3.038, 4.38, -4.054], [3.038, 10.188, -4.054], [1.519, 4.423, -3.02], [1.519, 10.231, -3.02], [4.557, 4.423, -3.02], [4.557, 10.231, -3.02], [1.519, 7.234, -2.931], [1.519, 1.426, -2.931], [4.557, 7.234, -2.931], [4.557, 1.426, -2.931], [3.038, 7.276, -1.897], [3.038, 1.469, -1.897], [0.0, 7.276, -1.897], [0.0, 1.469, -1.897], [1.519, 4.288, -1.087], [1.519, 10.096, -1.087], [4.557, 4.288, -1.087], [4.557, 10.096, -1.087], [3.038, 3.079, -1.02], [3.038, 8.886, -1.02], [0.0, 3.079, -1.02], [0.0, 8.886, -1.02], [3.038, 5.69, -0.913], [3.038, 11.498, -0.913], [0.0, 5.69, -0.913], [0.0, 11.498, -0.913], [1.519, 4.504, 0.913], [1.519, 10.312, 0.913], [4.557, 4.504, 0.913], [4.557, 10.312, 0.913], [1.519, 7.116, 1.02], [1.519, 1.308, 1.02], [4.557, 7.116, 1.02], [4.557, 1.308, 1.02], [3.038, 5.907, 1.087], [3.038, 0.099, 1.087], [0.0, 5.907, 1.087], [0.0, 0.099, 1.087], [1.519, 2.918, 1.897], [1.519, 8.726, 1.897], [4.557, 2.918, 1.897], [4.557, 8.726, 1.897], [3.038, 2.961, 2.931], [3.038, 8.769, 2.931], [0.0, 2.961, 2.931], [0.0, 8.769, 2.931], [3.038, 5.772, 3.02], [3.038, 11.58, 3.02], [0.0, 5.772, 3.02], [0.0, 11.58, 3.02], [4.557, 5.814, 4.054], [4.557, 0.006, 4.054], [1.519, 5.814, 4.054], [1.519, 0.006, 4.054], [3.038, 2.826, 4.864], [3.038, 8.634, 4.864], [0.0, 2.826, 4.864], [0.0, 8.634, 4.864], [4.557, 1.616, 4.931], [4.557, 7.424, 4.931], [1.519, 1.616, 4.931], [1.519, 7.424, 4.931], [4.559, 4.224, 5.04], [4.561, 10.031, 5.037], [1.522, 4.224, 5.04], [1.521, 10.031, 5.039], [3.04, 3.045, 6.862], [6.078, 3.039, 6.863], [3.042, 8.844, 6.866], [6.08, 8.85, 6.866], [0.004, 11.429, 6.944], [3.042, 11.436, 6.946], [6.08, 5.629, 6.955], [3.043, 5.624, 6.955], [1.525, 10.233, 7.059], [4.559, 10.233, 7.059], [4.563, 4.428, 7.063], [1.521, 4.43, 7.062], [0.001, 1.431, 7.784], [3.041, 1.436, 7.786], [3.05, 7.241, 7.802], [6.081, 7.245, 7.802], [4.56, 1.47, 8.805], [1.52, 1.469, 8.801], [1.527, 7.273, 8.813], [4.565, 7.272, 8.825], [1.525, 10.141, 9.014], [4.559, 4.323, 9.024], [1.522, 4.324, 9.02], [4.566, 10.143, 9.015], [3.04, 4.346, 10.083], [6.085, 10.151, 10.078], [3.045, 10.144, 10.073], [6.08, 4.34, 10.082], [4.557, 1.442, 10.696], [1.522, 1.444, 10.693], [1.528, 7.252, 10.708], [4.571, 7.252, 10.733], [6.088, 5.989, 10.947], [3.043, 5.992, 10.962], [0.005, 0.193, 10.939], [3.035, 2.696, 10.963], [3.04, 0.181, 10.944], [0.015, 8.51, 10.959], [3.051, 8.5, 10.949], [6.077, 2.695, 10.972], [1.333, 4.79, 14.574], [4.919, 7.401, 14.24], [4.461, 10.62, 14.136], [1.759, 9.767, 13.996], [4.125, 4.019, 14.071], [1.342, 7.318, 14.632], [3.313, 6.022, 15.555], [4.475, 1.577, 15.35], [6.0, 9.264, 15.701], [3.014, 10.795, 18.296], [3.184, 6.757, 17.983], [1.993, 2.84, 18.165], [5.95, 10.411, 18.047], [6.182, 6.556, 18.756], [5.049, 2.919, 18.871], [3.273, 1.179, 19.884], [2.633, 8.712, 19.691], [2.312, 4.97, 19.683], [6.007, 0.708, 19.845], [6.035, 8.794, 20.08], [5.815, 4.811, 20.637], [1.498, 10.64, 20.865], [1.517, 6.944, 21.047], [1.461, 2.809, 20.686], [4.118, 10.569, 20.749], [4.047, 6.719, 20.486], [3.985, 3.266, 21.307], [0.653, 1.026, 22.356], [1.278, 8.799, 22.765], [2.051, 4.809, 22.361], [3.692, 0.915, 22.591], [4.392, 8.52, 22.26], [5.144, 4.804, 23.175]]}}], "notes_on_the_results": {"notes": ["the learned potential has this contact's own cell up to 4% from r²SCAN's, so its choice of cells, and the strain energy that the interface energy rests on, are less sure", "the valence edge is the highest level on the k-mesh, without spin–orbit coupling, so the gap and the hole barrier may be a little over this method's converged values"]}, "run_times": ["structure search with the learned potential PET-MAD (203 atoms): 717 s on 16 vCPUs (AMD EPYC).", "r²SCAN relaxation (203 atoms): 943 s on 16 vCPUs (Intel Xeon).", "r²SCAN single point (203 atoms): 2,062 s on 16 vCPUs (Intel Xeon)."]}